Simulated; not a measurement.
{"formula": "KCuRe2O8", "space_group": "P-3", "property": "orbital make-up of the electronic states", "method": {"name": "r²SCAN, with Löwdin's projections of the states", "program": "our DFT code", "known_error": "In our tests on 61 crystals, our DFT code and VASP agreed within 0.05 eV on a centre and 1 point on a share nine times in ten, but another choice of orbitals often changes a share by 10 to 60% of itself, and typically moves a centre by 0.1 eV, or by 0.3 for an early metal's d and 0.7 for a metal's p."}, "notes": ["Our DFT code projects the states on free atoms' orbitals, made orthogonal by Löwdin's method, and our own script averages over energy, so counts and shares are approximate.", "A shell's centre is the mean energy of the middle 80% of its filled states, over all its element's atoms, and its marks are the means around their 10% and 90% points. Its count includes its share of the bonds, so a formally empty shell has one too.", "What a shell has below the lowest energy that is counted, as in the 2s bands of N, O and F, is left out, so its count can be short.", "Energies are from the valence-band top, and states are counted down to −12 eV, or −17 for K 3p. A shell may have gaps between its marks, so its centre is a mean and needn't be a level. Weight in a distant band can pull a mark far out, and the centre too.", "The shares of the highest filled and the lowest empty state are means over any states that are degenerate with them. Those within 0.3 eV can differ, since a flatter band nearby can outweigh that state.", "The rest of the states lies in shells that aren't named, such as most elements' outer s, or in no orbital, as between the atoms. Most metals' empty p shells aren't projected on, so their neighbours' counts and shares take in part of that weight.", "These states are calculated without spin–orbit coupling, which would split Re 5d.", "The remaining notes are on the crystal's structure and ground state.", "r²SCAN binds monovalent Cu in oxides too weakly against divalent Cu and the metal, by about 0.1 eV for each Cu atom in our test against measurement. So it makes Cu₂O unstable against CuO and Cu, though the real one is stable.", "r²SCAN puts Cu's and Ag's filled d levels too high, so such a compound's gap is typically 0.8 to 1.5 eV too narrow, and can close."], "values": {"filled_shells": {"K 3p": {"electrons_per_atom": 6.0, "centre_eV": -13.89, "lower_mark_eV": -13.9, "upper_mark_eV": -13.8}, "Cu 3d": {"electrons_per_atom": 9.6, "centre_eV": -0.62, "lower_mark_eV": -2.8, "upper_mark_eV": 0.0}, "Re 5d": {"electrons_per_atom": 3.9, "centre_eV": -7.05, "lower_mark_eV": -7.7, "upper_mark_eV": -5.1}, "O 2p": {"electrons_per_atom": 4.8, "centre_eV": -5.04, "lower_mark_eV": -7.4, "upper_mark_eV": -3.5}}, "shares_within_0.3_eV_of_the_valence_band_top_percent": {"Cu 3d": 78, "O 2p": 11, "Re 5d": 6, "the rest": 5}, "shares_within_0.3_eV_of_the_conduction_band_bottom_percent": {"Re 5d": 50, "O 2p": 43, "Cu 3d": 1, "the rest": 6}, "shares_of_the_highest_filled_state_percent": {"Cu 3d": 81, "O 2p": 11, "Re 5d": 4, "the rest": 5}, "shares_of_the_lowest_empty_state_percent": {"Re 5d": 52, "O 2p": 39, "the rest": 9}}, "structure": {"cell": {"a": 5.567, "c": 7.239}, "sites": [["K", "1a", 0, 0, 0], ["Cu", "1b", 0, 0, 0.5], ["Re", "2d", "1/3", "2/3", 0.2503], ["O", "2d", "1/3", "2/3", 0.0113], ["O", "6g", 0.0898, 0.3362, 0.3264]], "relaxed_in": "r²SCAN", "starting_structure": "a calculated one from the Alexandria database"}, "ground_state": {"method": "r²SCAN", "program": "our DFT code", "energy_above_hull_meV_per_atom": 37, "magnetic_order": "none"}, "notes_on_the_results": {"notes": ["The highest energy at which K 3p holds most of the states is −13.78 eV, and the next band begins 5.65 eV above that."]}, "run_times": {"this_property": ["Our DFT code, r²SCAN single point with density of states (12 atoms, 100 k-points, 1,152-point k-mesh for the density of states): 20 s on 16 vCPUs (Intel Xeon)."]}}